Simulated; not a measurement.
{"formula": "TlRuCl6", "space_group": "R-3m", "property": "band gap", "method": {"name": "HSE06, without phonons or spin–orbit coupling", "program": "dft", "known_error": "In our one test on a magnet of a 4d or 5d metal HSE06's gap was about 2 eV wider than the measured one, and in 44 magnetic insulators of 3d metals it missed by 0.7 eV on average."}, "notes": ["Whether the gap is direct is judged in the zone of the magnetic cell, which is twice as large as the crystal's primitive cell and folds its bands.", "Spin–orbit coupling, which is left out, may change this gap.", "The remaining notes are on the crystal's structure and ground state.", "The magnetic orders were compared without spin–orbit coupling, which is strong on Ru, and can change which is lowest.", "r²SCAN+rVV10 can choose the wrong magnetic order, or give one to a crystal that really has none."], "values": {"band_gap_eV": 1.5, "gap_type": "direct", "least_direct_gap_eV": 1.5, "band_gap_with_spin_orbit_eV": null}, "structure": {"cell": {"a": 9.279, "c": 8.154}, "sites": [["Tl", "3a", 0, 0, 0], ["Ru", "3b", 0, 0, 0.5], ["Cl", "18h", 0.1162, 0.8838, 0.6645]], "relaxed_in": "r²SCAN+rVV10", "starting_structure": "a calculated one, made by putting other elements into a structure from the Materials Project or the Crystallography Open Database and relaxing it with the learned potential PET-OMat"}, "ground_state": {"method": "r²SCAN+rVV10", "program": "dft", "energy_above_hull_meV_per_atom": 38, "band_gap_eV": 0.76, "band_gap_with_spin_orbit_eV": 0.76, "magnetic_order": "antiferromagnetic"}, "notes_on_the_results": {"notes": ["HSE06 with spin–orbit coupling isn't set up here for magnets. The change that the coupling makes in r²SCAN+rVV10 would leave a gap of 1.49 eV, but what it does to this partly filled shell there needn't hold in HSE06.", "The remaining notes are on the crystal's structure and ground state.", "The crystal's strongest bonds, judged by their lengths, formed chains before its relaxation, and now form a three-dimensional network."]}, "run_times": {"this_property": ["HSE06 single point with band energies (16 atoms, 3×3×3 k-mesh, bands at 4 k-points, spin-polarised): 83 s on 16 vCPUs (Intel Xeon)."]}}